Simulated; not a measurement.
{"material": "amorphous SiO₂/largely crystalline HfO₂ with an oxide layer of 75% W and 25% Na", "family": "dipole layers between amorphous silica and largely crystalline hafnia", "design": {"dopant": "W", "codopant": "Na", "share": 25}, "added_cations_1e14_per_cm2": {"Na": 1.81, "W": 5.44}, "method": "Learned potentials made this structure. NEP89 quenched the two films, and PET-MAD relaxed them, and then, with every mass set to 25 u, melted the middle of the stack at 5000 K, held it at 3200 K for 4.5 ps, cooled it to 1400 K in 9 ps and then to 100 K, and relaxed it. r²SCAN at 500 eV (PAW, Γ point, dipole correction) then relaxed it for up to 12 steps, towards 0.12 eV/Å. Atoms tagged 0 stayed where the potentials put them, and those tagged 2 moved as one body. The undoped stacks' and crystalline oxides' values were calculated beforehand in the DFT code, with the same PAW files. A threshold shift is the vacuum step of a blank, which is the same stack with a layer of HfO₂, less this stack's.", "check_against_measurements": "This method missed its check: for six elements, differences between mean shifts were 0.32 V off, where 0.25 was allowed and predicting no change gives 0.44. That supports a large change's direction, and not its size. The other quantities are unchecked. No measured shift was compared for Na. No measured shift was compared for W.", "limits": "There is no silicon channel, gate metal or fixed charge, and the layer was put at the interface by hand. The potentials have no explicit long-range electrostatics. PET-MAD's energies favour large dipoles more than r²SCAN's do, so it probably exaggerates differences between layers. The slab's free faces can set its gap. The melt's height is fixed by an assumed volume for each oxide, which the added thickness mostly repeats.", "note": "This is one small glass. Its step scatters from glass to glass by 0.6 to 1.2 V, depending on the layer, so only the mean of many is a prediction. A state's shares are as the DFT code divides it among the atoms, and another division would give other shares.", "zero_of_the_shifts": "The blank only adds HfO₂ to HfO₂, which should shift nothing, yet its vacuum step lies 0.26 ± 0.05 V from that of the stack with no layer, for an unknown cause. So the zero of these shifts is unsure by about that much, and those from the blank were mostly more negative than the measured ones.", "threshold_shift_of_all_cells_V": {"mean": -0.614, "standard_error": 0.08, "cells": 126, "mean_from_the_stack_with_no_layer": -0.355}, "r2SCAN": {"vacuum_step_hafnia_less_silica_eV": -1.165, "slab_gap_eV": 3.458, "highest_filled_state_shares": {"O": 0.94, "Si": 0.0, "Hf": 0.05, "W": 0.0, "Na": 0.0}, "lowest_empty_state_shares": {"O": 0.38, "Si": 0.0, "Hf": 0.04, "W": 0.58, "Na": 0.0}, "threshold_shift_V": -0.297, "largest_force_left_eV_per_angstrom": 0.113, "dopants": {"Na": {"effective_coordination_number": 4.5, "oxygen_bond_angstrom": 2.353, "share_of_its_oxygens_on_Si": 0.11, "share_of_its_oxygens_on_Hf": 0.22}, "W": {"effective_coordination_number": 4.1, "oxygen_bond_angstrom": 1.803, "share_of_its_oxygens_on_Si": 0.0, "share_of_its_oxygens_on_Hf": 0.61}}, "Si_O_Si_bridges": 47, "oxygens_on_one_Si": 2, "O_O_bonds": 0}, "structure_from_the_learned_potentials": {"cell_angstrom": [10.5, 10.5, 30.0], "elements": "O Si O O O O O O O O O O O Si Si Si O O Si Si O O O O Si Si O Si Si O Si O Si O O O O Si O Si Si O O O Si O O O O O Si O O O O O O O Si O Si O Si O O Si Si Si Si O O O Hf O O Hf Hf O O O O O O O O O O O O Hf O O O Hf O Hf O O O O O O Hf O Hf O O Hf Hf Hf O O Hf O O O Hf Hf O O O O Hf O Hf Hf O Hf O Hf O Hf O O Hf Hf O O O Hf O O O Hf O W O O Na O W O W O O Na W O O O O O O W O O O O O W O", "tags": "011001110001000011001101111100011001001110000010100101100001111000110011111211222221112122211112112122211122112122221122112121221122211222111212111111111111111111111111111", "positions_angstrom": [[9.02, 7.674, 6.043], [9.417, 8.8, 11.861], [3.056, 8.732, 12.182], [6.569, 7.898, 8.653], [5.704, 0.952, 7.694], [1.355, 7.072, 10.879], [0.364, 9.507, 11.904], [2.691, 1.697, 9.679], [7.184, 9.766, 6.105], [5.627, 4.313, 5.477], [6.888, 3.154, 7.361], [1.14, 2.84, 11.394], [9.786, 10.264, 6.002], [10.114, 6.482, 6.381], [3.222, 9.884, 6.323], [6.782, 3.162, 5.733], [9.824, 7.426, 12.677], [1.887, 6.879, 13.486], [4.653, 4.762, 6.742], [9.652, 3.538, 6.017], [5.946, 6.38, 10.471], [0.419, 5.078, 12.2], [3.261, 10.345, 7.875], [5.67, 2.69, 9.75], [4.851, 5.658, 11.37], [2.167, 6.212, 9.742], [1.997, 9.689, 9.976], [0.721, 6.653, 12.358], [9.175, 4.836, 8.639], [6.327, 1.685, 5.243], [5.993, 0.391, 6.17], [6.882, 9.976, 10.298], [1.916, 9.696, 11.583], [0.166, 2.249, 5.876], [3.303, 5.57, 6.318], [6.876, 7.276, 14.417], [5.41, 5.811, 7.708], [2.508, 6.942, 6.735], [6.468, 1.559, 11.914], [5.461, 2.714, 11.353], [7.707, 8.864, 9.378], [2.224, 7.022, 8.327], [3.272, 8.268, 6.242], [9.987, 6.098, 7.973], [8.67, 9.215, 6.533], [1.891, 0.118, 5.702], [8.762, 8.241, 10.473], [4.352, 3.371, 7.579], [5.591, 4.271, 11.843], [10.084, 5.055, 5.57], [0.534, 0.724, 6.405], [9.541, 4.19, 10.103], [1.067, 7.062, 6.023], [6.006, 9.768, 13.043], [3.578, 5.67, 10.353], [8.748, 9.251, 8.155], [8.274, 3.358, 5.161], [9.363, 3.619, 7.6], [5.638, 2.512, 8.168], [3.888, 2.569, 11.803], [6.913, 10.452, 11.892], [4.348, 6.405, 12.712], [0.475, 4.196, 10.834], [4.597, 10.316, 5.603], [0.81, 0.624, 8.034], [6.348, 6.304, 8.908], [2.494, 1.974, 11.263], [3.361, 7.596, 13.287], [2.168, 0.381, 8.924], [7.698, 5.417, 8.903], [8.426, 9.989, 12.38], [1.392, 4.797, 9.628], [10.404, 7.469, 19.465], [6.256, 7.855, 16.77], [2.195, 4.663, 15.972], [1.88, 0.731, 24.406], [1.802, 10.113, 20.657], [2.218, 0.42, 18.611], [3.63, 7.13, 24.838], [3.629, 9.937, 24.778], [7.128, 9.939, 24.786], [7.131, 1.88, 24.836], [3.63, 4.688, 24.784], [7.217, 1.032, 20.946], [8.506, 6.532, 19.903], [7.136, 3.81, 21.087], [8.87, 4.734, 22.83], [5.583, 8.903, 19.205], [8.879, 7.456, 23.022], [8.879, 0.734, 24.408], [5.378, 9.982, 22.825], [3.786, 8.796, 21.164], [3.569, 3.481, 21.191], [5.498, 10.227, 20.717], [10.447, 8.697, 21.114], [1.88, 5.982, 24.41], [6.996, 5.748, 17.691], [2.08, 3.369, 19.069], [8.869, 9.983, 22.824], [5.52, 0.208, 15.977], [7.128, 4.69, 24.792], [5.379, 4.734, 22.829], [5.381, 0.732, 24.41], [2.283, 10.426, 15.888], [5.136, 4.851, 20.761], [5.728, 6.554, 19.957], [3.63, 1.878, 24.836], [0.131, 3.318, 23.31], [3.644, 2.194, 19.371], [1.776, 4.635, 20.578], [1.878, 4.73, 22.828], [5.464, 1.074, 19.101], [3.632, 8.568, 23.307], [1.881, 2.203, 23.019], [5.38, 7.455, 23.025], [1.877, 9.978, 22.823], [3.93, 7.664, 19.485], [9.035, 4.791, 20.781], [0.128, 9.938, 24.776], [0.131, 7.13, 24.836], [1.232, 5.83, 18.639], [0.138, 0.631, 20.567], [0.13, 8.567, 23.306], [4.994, 5.465, 15.488], [7.13, 3.323, 23.313], [8.832, 10.224, 20.696], [7.131, 7.132, 24.839], [3.631, 3.319, 23.31], [0.077, 3.538, 21.19], [7.02, 2.369, 19.383], [0.132, 1.879, 24.835], [8.879, 5.984, 24.413], [5.382, 2.206, 23.024], [7.168, 8.936, 21.202], [7.062, 7.551, 18.832], [5.381, 5.983, 24.414], [8.88, 2.207, 23.022], [0.129, 4.688, 24.781], [3.367, 5.967, 20.572], [5.896, 9.031, 14.89], [5.281, 3.557, 19.276], [1.88, 7.452, 23.021], [3.525, 0.777, 20.816], [7.13, 8.572, 23.31], [2.28, 0.661, 12.147], [2.24, 5.982, 17.124], [10.196, 1.008, 16.604], [7.856, 4.902, 15.554], [1.432, 2.512, 16.89], [6.866, 2.615, 17.189], [8.802, 4.714, 17.206], [0.234, 6.02, 20.84], [9.22, 10.321, 17.375], [1.869, 8.378, 19.42], [4.12, 8.228, 14.553], [3.664, 4.233, 14.168], [6.503, 6.194, 15.842], [8.441, 0.864, 18.726], [3.856, 2.284, 17.204], [5.242, 2.722, 14.81], [8.085, 9.772, 16.162], [3.711, 8.811, 17.653], [8.608, 3.865, 18.91], [2.128, 9.546, 17.341], [3.83, 6.175, 17.872], [9.584, 6.273, 17.465], [10.036, 3.718, 16.545], [0.207, 9.114, 17.603], [8.733, 8.88, 18.982], [5.392, 1.96, 16.346], [1.818, 7.561, 16.431]]}, "structure_after_r2SCAN": {"cell_angstrom": [10.5, 10.5, 30.0], "elements": "O Si O O O O O O O O O O O Si Si Si O O Si Si O O O O Si Si O Si Si O Si O Si O O O O Si O Si Si O O O Si O O O O O Si O O O O O O O Si O Si O Si O O Si Si Si Si O O O Hf O O Hf Hf O O O O O O O O O O O O Hf O O O Hf O Hf O O O O O O Hf O Hf O O Hf Hf Hf O O Hf O O O Hf Hf O O O O Hf O Hf Hf O Hf O Hf O Hf O O Hf Hf O O O Hf O O O Hf O W O O Na O W O W O O Na W O O O O O O W O O O O O W O", "tags": "011001110001000011001101111100011001001110000010100101100001111000110011111211222221112122211112112122211122112122221122112121221122211222111212111111111111111111111111111", "positions_angstrom": [[9.02, 7.674, 6.043], [9.348, 8.807, 11.858], [2.915, 8.676, 12.151], [6.569, 7.898, 8.653], [5.704, 0.952, 7.694], [1.275, 7.026, 10.84], [0.273, 9.555, 11.864], [2.686, 1.698, 9.667], [7.184, 9.766, 6.105], [5.627, 4.313, 5.477], [6.888, 3.154, 7.361], [1.12, 2.823, 11.39], [9.786, 10.264, 6.002], [10.114, 6.482, 6.381], [3.222, 9.884, 6.323], [6.782, 3.162, 5.733], [9.771, 7.435, 12.661], [1.79, 6.76, 13.437], [4.653, 4.762, 6.742], [9.652, 3.538, 6.017], [5.902, 6.381, 10.452], [0.311, 5.04, 12.162], [3.261, 10.345, 7.875], [5.666, 2.675, 9.75], [4.809, 5.636, 11.332], [2.128, 6.179, 9.721], [1.958, 9.695, 9.966], [0.624, 6.611, 12.309], [9.175, 4.836, 8.639], [6.327, 1.685, 5.243], [5.993, 0.391, 6.17], [6.861, 9.996, 10.257], [1.836, 9.7, 11.568], [0.166, 2.249, 5.876], [3.303, 5.57, 6.318], [6.547, 7.086, 14.358], [5.41, 5.811, 7.708], [2.508, 6.942, 6.735], [6.396, 1.531, 11.927], [5.429, 2.712, 11.352], [7.691, 8.874, 9.364], [2.224, 7.022, 8.327], [3.272, 8.268, 6.242], [9.987, 6.098, 7.973], [8.67, 9.215, 6.533], [1.891, 0.118, 5.702], [8.718, 8.238, 10.468], [4.352, 3.371, 7.579], [5.578, 4.269, 11.814], [10.084, 5.055, 5.57], [0.534, 0.724, 6.405], [9.498, 4.137, 10.084], [1.067, 7.062, 6.023], [5.862, 9.672, 12.916], [3.538, 5.61, 10.308], [8.748, 9.251, 8.155], [8.274, 3.358, 5.161], [9.363, 3.619, 7.6], [5.638, 2.512, 8.168], [3.845, 2.599, 11.769], [6.828, 10.42, 11.862], [4.25, 6.392, 12.631], [0.428, 4.155, 10.809], [4.597, 10.316, 5.603], [0.81, 0.624, 8.034], [6.348, 6.304, 8.908], [2.472, 1.96, 11.248], [3.228, 7.524, 13.233], [2.168, 0.381, 8.924], [7.698, 5.417, 8.903], [8.325, 9.955, 12.398], [1.34, 4.766, 9.603], [9.692, 7.111, 19.227], [5.744, 7.687, 16.685], [1.582, 4.415, 15.671], [1.101, 0.366, 24.156], [1.046, 9.761, 20.414], [1.502, 0.095, 18.374], [2.85, 6.765, 24.588], [2.85, 9.572, 24.529], [6.349, 9.574, 24.536], [6.352, 1.515, 24.587], [2.851, 4.323, 24.534], [6.465, 0.676, 20.704], [7.774, 6.26, 19.802], [6.373, 3.463, 20.839], [8.091, 4.369, 22.58], [4.774, 8.615, 19.004], [8.099, 7.09, 22.773], [8.1, 0.368, 24.159], [4.599, 9.617, 22.575], [2.962, 8.441, 20.927], [2.804, 3.126, 20.935], [4.717, 9.934, 20.484], [9.722, 8.363, 20.887], [1.101, 5.617, 24.161], [6.367, 5.522, 17.567], [1.299, 2.98, 18.815], [8.089, 9.618, 22.575], [4.879, 0.03, 15.748], [6.348, 4.325, 24.542], [4.6, 4.369, 22.58], [4.602, 0.368, 24.16], [1.635, 10.155, 15.626], [4.361, 4.521, 20.513], [4.952, 6.242, 19.76], [2.85, 1.513, 24.586], [-0.649, 2.954, 23.061], [2.883, 1.854, 19.117], [1.021, 4.254, 20.311], [1.098, 4.365, 22.578], [4.723, 0.771, 18.879], [2.852, 8.203, 23.058], [1.101, 1.838, 22.769], [4.601, 7.09, 22.775], [1.098, 9.614, 22.574], [3.171, 7.331, 19.248], [8.279, 4.474, 20.56], [-0.652, 9.572, 24.526], [-0.649, 6.765, 24.586], [0.566, 5.46, 18.379], [-0.608, 0.304, 20.328], [-0.649, 8.202, 23.057], [4.433, 5.374, 15.301], [6.351, 2.958, 23.064], [8.108, 9.896, 20.46], [6.352, 6.766, 24.589], [2.851, 2.954, 23.06], [-0.693, 3.203, 20.948], [6.265, 2.07, 19.158], [-0.648, 1.514, 24.586], [8.099, 5.619, 24.164], [4.603, 1.84, 22.775], [6.421, 8.544, 20.888], [6.355, 7.338, 18.79], [4.602, 5.618, 24.165], [8.101, 1.842, 22.773], [-0.651, 4.323, 24.532], [2.597, 5.606, 20.292], [5.7, 8.942, 14.772], [4.517, 3.249, 19.022], [1.1, 7.088, 22.771], [2.772, 0.433, 20.582], [6.35, 8.207, 23.061], [2.26, 0.649, 12.133], [1.542, 5.698, 16.859], [9.429, 0.908, 16.383], [7.263, 4.676, 15.443], [0.804, 2.231, 16.522], [6.148, 2.356, 17.006], [8.191, 4.527, 17.066], [-0.49, 5.666, 20.569], [8.549, 10.144, 17.124], [1.095, 8.068, 19.118], [3.892, 8.151, 14.525], [3.105, 4.186, 13.938], [5.949, 6.052, 15.736], [7.73, 0.589, 18.505], [3.125, 2.006, 16.966], [4.58, 2.584, 14.602], [7.453, 9.606, 15.838], [3.004, 8.498, 17.405], [7.899, 3.577, 18.687], [1.444, 9.25, 17.063], [3.128, 5.9, 17.604], [8.904, 6.133, 17.365], [9.517, 3.635, 16.443], [-0.514, 8.96, 17.261], [8.063, 8.612, 18.736], [4.685, 1.764, 16.115], [1.073, 7.302, 16.22]]}, "run_times": ["melt and quench of 2 cells with the learned potential PET-MAD, 64 runs (171 atoms): 2,325 to 6,696 s each on 4 vCPUs (AMD EPYC, Intel Xeon).", "r²SCAN relaxation, 127 runs (171 atoms): 141 to 1,203 s each on 16 vCPUs (AMD EPYC, Intel Xeon).", "HSE06 single point, 4 runs (171 atoms): 728 to 1,085 s each on 16 vCPUs (AMD EPYC, Intel Xeon)."]}